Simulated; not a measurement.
{"formula": "Y2RhCuAl4", "space_group": "Amm2", "property": "Bader charges", "method": {"name": "r²SCAN, with Bader's analysis of the density", "program": "our DFT code", "known_error": "In our tests on over 100 crystals, our DFT code's and VASP's mean charges of an element differed by 0.01 e in the median, and by about 0.3 e at most, in perchlorates, where our DFT code's match a calculation with all the electrons."}, "notes": ["Sites are numbered by element in the order of the structure's list, and are given only where an element's atoms differ by 0.05 e or more.", "A Bader charge is not an oxidation state: in a salt it's usually smaller, and in an alloy it also counts how the atoms share the space.", "Our own script averages the atoms' charges, and gives any maximum of the density on a bond between two like atoms of a non-metal or metalloid to those atoms.", "Electrons between the atoms, as in an electride, count as an atom's unless the density has a maximum there."], "structure": {"cell": {"a": 6.93, "b": 4.139, "c": 10.322}, "sites": [["Y", "2a", 0, 0, 0], ["Y", "2b", 0.5, 0, 0.1292], ["Rh", "2a", 0, 0, 0.2768], ["Cu", "2b", 0.5, 0, 0.8497], ["Al", "4c", 0.196, 0, 0.7186], ["Al", "4c", 0.3071, 0, 0.4116]], "relaxed_in": "r²SCAN", "starting_structure": "a calculated one from the Open Quantum Materials Database"}, "values": {"mean_charges_e": {"Y": 1.61, "Rh": -3.76, "Cu": -2.53, "Al": 0.77}, "charges_of_unlike_sites_e": {"Y1": 1.64, "Y2": 1.57, "Al1": 0.91, "Al2": 0.63}, "mean_basin_volumes_Å3": {"Y": 16.1, "Rh": 33.4, "Cu": 25.4, "Al": 14.3}}, "ground_state": {"method": "r²SCAN", "program": "our DFT code", "energy_above_hull_meV_per_atom": 4, "magnetic_order": "none"}, "run_times": {"this_property": ["Our DFT code, r²SCAN single point with Bader charges (8 atoms, 576 k-points): 30 s on 4 vCPUs (AMD EPYC)."]}}